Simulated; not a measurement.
{"formula": "V6AuSn", "space_group": "Amm2", "property": "plasma frequency and Fermi velocity", "method": {"name": "r²SCAN", "program": "The DFT code and BoltzTraP2 26.3.1", "known_error": "In our tests on 28 metals, its plasma frequencies missed the measured ones by 13% in the median and were mostly too high, most of all in the magnets Fe and FeSn, at 1.7 and 2.6 times the measured."}, "notes": ["BoltzTraP2 interpolated the bands from 615 irreducible k-points. The sums over the Fermi surface are at 300 K, without spin–orbit coupling. The plasma frequency is Drude's, unscreened. All electrons are taken to have one mean free path λ, which isn't calculated. Correlations that make electrons heavier are left out.", "These are the figures of the magnetic order that is given, and can change much with that order.", "The remaining notes are on the crystal's structure and ground state.", "r²SCAN can give a metal moments that are too large, or that the real one lacks, and can choose the wrong order.", "r²SCAN's large moments on V made several metals' volumes over 5% too large in our tests."], "caution": "The crystal's structure or ground state is in some doubt; see the notes after the results.", "values": {"plasma_frequency_eV": 1.92, "rms_fermi_velocity_1e5_m_per_s": 1.81, "resistivity_times_mean_free_path_1e-16_ohm_m2": 26.7, "lowest_plasma_frequency_eV": 1.58, "highest_plasma_frequency_eV": 2.18, "resistivity_times_mean_free_path_along_best_axis_1e-16_ohm_m2": 21.2, "resistivity_times_mean_free_path_along_worst_axis_1e-16_ohm_m2": 36.2}, "structure": {"cell": {"a": 4.425, "b": 5.919, "c": 9.284}, "sites": [["V", "2a", 0, 0, 0], ["V", "2b", 0.5, 0, 0.2587], ["V", "4d", 0, 0.2391, 0.2244], ["V", "4e", 0.5, 0.2427, 0.0358], ["Au", "2a", 0, 0, 0.4716], ["Sn", "2b", 0.5, 0, 0.7869]], "relaxed_in": "r²SCAN", "starting_structure": "a calculated one from the Alexandria database"}, "ground_state": {"method": "r²SCAN", "program": "dft", "energy_above_hull_meV_per_atom": 45, "magnetic_order": "antiferromagnetic"}, "notes_on_the_results": {"notes": ["The plasma frequency is 2.18 eV along c, 1.94 along a and 1.58 along b, with a root mean square of 1.92. On their own k-mesh, these sums have 0.65 states per eV and atom at the Fermi level.", "The resistivity times λ is 21.2 × 10⁻¹⁶ Ω m² along c, 26.5 along a and 36.2 along b, with a harmonic mean of 26.7.", "The remaining notes are on the crystal's structure and ground state.", "The crystal's relaxation moved far from the starting structure.", "Against the structure on which the magnetic orders were first compared, the lowest one's relaxation strains the crystal by up to 4.5% and shifts atoms by up to 0.20 Å."]}, "run_times": {"this_property": ["r²SCAN single point with band energies, 6 runs (16 atoms, 384 k-points, spin-polarised): from 60 s (bands at 226 k-points) to 7.3 min (bands at 320 k-points) on 16 vCPUs, summing to 20 min.", "BoltzTraP2, band interpolation and Boltzmann transport, 3 runs (16 atoms, 20 bands): from 4 s (86 irreducible k-points) to 5 s (615 irreducible k-points) on 4 vCPUs (Intel Xeon), summing to 13 s.", "Together these used 5.3 vCPU-hours."]}}